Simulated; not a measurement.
{"material": "amorphous Tm₀.₉La₀.₁O₁.₅ on Ga₂AsSb", "family": "amorphous insulators on silicon, germanium and other cubic channels", "design": {"channel": "Ga2AsSb", "host": "Tm", "guest": "La", "share": 0.1, "nitrogen": 0}, "what": "one cell of amorphous Tm₀.₉La₀.₁O₁.₅", "formula": "La4Tm36O60", "method": "Quenched from the melt with the learned potential PET-MAD, which also gave the vibrations, and relaxed with its cell in r²SCAN (our DFT code). The gap with vibrations is from one snapshot, so its difference from the gap at rest is noisy. A gap is at Γ. It passes over one filled level for every 20 anions, and up to as many empty ones that are spread over fewer than ten atoms. The optical permittivity is from r²SCAN in VASP.", "check_against_measurements": {"summary": "This method failed its check, against internal photoemission from one group on 12 channels and photoemission from seven groups on silicon. Between channels, a change in the insulator's conduction edge over the channel's valence edge was 0.68 eV off (root mean square), where 0.5 was allowed and predicting no change gives 0.70. A change of insulator was 0.69 eV off for electrons, against 0.64, and 0.87 for holes, against 0.92. Without silica, both were about twice as far off as predicting no change. Against internal photoemission, the conduction edges of insulators other than silica lay 0.5 eV too low on silicon, on average, and 0.5 eV too high on germanium. Barriers for holes were 0.7 eV too high on average, and Al₂O₃'s and HfO₂'s on silicon 0.9 to 2.3 eV too high. Nine of the alloy channels weren't compared, SiGe among them. The channel's gap, which the barrier for electrons subtracts, is unchecked, as are the density, the permittivity and the bonds.", "properties": {}}, "known_limit": "Where our DFT code holds a lanthanide's 4f shell in the core, it uses pslibrary's PAW files with an added f projector. That projector was set by agreement with VASP, so a repeat in VASP isn't wholly independent.", "caveats": ["The learned potential treated Tm as Lu. DFT has Tm with its 4f shell in the core, so the edges leave out any 4f levels.", "By our own rule, a cell is partly crystallised if its cations' strongest Bragg peak is over half a perfect crystal's. Glassy ones have 0.15 to 0.4 of it, and some lie between.", "The hybrid's gaps of these glasses can miss those of real films by about 2 eV either way. Silica's is 9.9 eV against a measured 8.9 (Afanas'ev and Stesmans, 2000)."], "quench_ps": 14.4, "partly_crystallised": false, "density_g_cm3": 8.516, "optical_permittivity_zz": 3.715, "gap_ev": {"r2scan": 4.017, "hse06": 5.026, "dielectric_dependent_pbe0": 5.936, "dielectric_dependent_pbe0_with_vibrations": 5.663}, "cations": {"La": {"anions_around": 6.75, "median_bond_angstrom": 2.46}, "Tm": {"anions_around": 6.028, "median_bond_angstrom": 2.236}}, "largest_force_left_ev_angstrom": 0.015, "structure_from_learned_potential": {"lattice_angstrom": [[11.337, 0.0, 0.0], [0.0, 11.337, 0.0], [0.0, 0.0, 11.337]], "sites_fractional": [["La", 0.0525, 0.3969, 0.7473], ["O", 0.0982, 0.5146, 0.1445], ["O", 0.0054, 0.5999, 0.7008], ["Tm", 0.7098, 0.3458, 0.193], ["Tm", 0.9332, 0.2688, 0.0142], ["Tm", 0.702, 0.8158, 0.1579], ["Tm", 0.4119, 0.1651, 0.3813], ["Tm", 0.1735, 0.6304, 0.2659], ["O", 0.8346, 0.6614, 0.522], ["O", 0.8717, 0.3869, 0.6415], ["O", 0.324, 0.5819, 0.1542], ["Tm", 0.7646, 0.8869, 0.8062], ["O", 0.6207, 0.7227, 0.3158], ["Tm", 0.2715, 0.9362, 0.8195], ["O", 0.0475, 0.4201, 0.9466], ["Tm", 0.2889, 0.7346, 0.5222], ["Tm", 0.3204, 0.6486, 0.7943], ["O", 0.0996, 0.8022, 0.4626], ["Tm", 0.1572, 0.1866, 0.4908], ["Tm", 0.8823, 0.228, 0.5381], ["O", 0.6317, 0.5146, 0.6278], ["O", 0.0176, 0.1135, 0.6225], ["Tm", 0.7329, 0.0708, 0.056], ["O", 0.6989, 0.2249, 0.5382], ["Tm", 0.9805, 0.9488, 0.5319], ["Tm", 0.6897, 0.0987, 0.3608], ["O", 0.7273, 0.2614, 0.0051], ["O", 0.3458, 0.0238, 0.2745], ["Tm", 0.7905, 0.6207, 0.3411], ["Tm", 0.4867, 0.9915, 0.6143], ["La", 0.7256, 0.2575, 0.7882], ["O", 0.9949, 0.2617, 0.3974], ["Tm", 0.5561, 0.7251, 0.6805], ["O", 0.465, 0.4855, 0.3808], ["Tm", 0.5191, 0.9693, 0.9212], ["Tm", 0.924, 0.5583, 0.0292], ["O", 0.3405, 0.9363, 0.9956], ["Tm", 0.4817, 0.4581, 0.7206], ["O", 0.5289, 0.1144, 0.0369], ["O", 0.4474, 0.3334, 0.5787], ["Tm", 0.6054, 0.3842, 0.4718], ["O", 0.9226, 0.065, 0.9925], ["O", 0.1898, 0.1224, 0.8489], ["O", 0.6847, 0.8852, 0.9833], ["O", 0.9313, 0.2382, 0.8255], ["Tm", 0.1951, 0.9131, 0.3052], ["Tm", 0.2267, 0.4719, 0.0097], ["O", 0.4526, 0.8267, 0.5341], ["O", 0.3283, 0.3092, 0.0319], ["O", 0.428, 0.8157, 0.7988], ["O", 0.7124, 0.7047, 0.7918], ["O", 0.0917, 0.0325, 0.4023], ["Tm", 0.6481, 0.6121, 0.9622], ["O", 0.8792, 0.4053, 0.1413], ["O", 0.329, 0.769, 0.3286], ["Tm", 0.4945, 0.8744, 0.3436], ["Tm", 0.3254, 0.7588, 0.0702], ["O", 0.5366, 0.0327, 0.4437], ["O", 0.9424, 0.7349, 0.9594], ["O", 0.9375, 0.8958, 0.7193], ["O", 0.5186, 0.7267, 0.0874], ["O", 0.1023, 0.9119, 0.898], ["O", 0.3239, 0.1041, 0.5523], ["O", 0.7949, 0.5027, 0.8908], ["O", 0.386, 0.6001, 0.6196], ["O", 0.422, 0.0556, 0.7813], ["Tm", 0.0059, 0.8848, 0.0657], ["O", 0.6246, 0.9699, 0.2331], ["Tm", 0.0179, 0.3907, 0.2611], ["La", 0.2526, 0.1233, 0.0822], ["O", 0.1908, 0.3303, 0.6088], ["Tm", 0.046, 0.7562, 0.8072], ["O", 0.5021, 0.597, 0.8428], ["Tm", 0.9672, 0.0949, 0.2641], ["O", 0.1971, 0.5767, 0.4521], ["O", 0.2868, 0.4562, 0.8137], ["O", 0.0604, 0.2372, 0.1519], ["Tm", 0.5131, 0.2971, 0.0097], ["O", 0.5255, 0.3113, 0.8277], ["O", 0.7967, 0.173, 0.2149], ["Tm", 0.3161, 0.4332, 0.481], ["O", 0.1506, 0.7846, 0.1656], ["O", 0.1097, 0.0086, 0.1679], ["O", 0.8638, 0.9214, 0.1849], ["O", 0.6335, 0.8984, 0.68], ["Tm", 0.0194, 0.6374, 0.5103], ["O", 0.2658, 0.2867, 0.37], ["O", 0.7026, 0.0675, 0.8471], ["La", 0.3278, 0.2337, 0.742], ["O", 0.8566, 0.0493, 0.4373], ["O", 0.9807, 0.5745, 0.338], ["Tm", 0.8042, 0.5632, 0.6944], ["O", 0.5789, 0.459, 0.0978], ["O", 0.575, 0.2518, 0.3179], ["O", 0.7318, 0.4512, 0.3478], ["Tm", 0.0103, 0.0663, 0.8173], ["O", 0.2163, 0.6688, 0.9434], ["O", 0.7741, 0.6385, 0.1298], ["Tm", 0.5008, 0.5826, 0.2258], ["O", 0.2104, 0.7825, 0.6999]]}, "structure_after_r2scan": {"lattice_angstrom": [[11.494, 0.187, 0.088], [0.187, 11.48, 0.032], [0.088, 0.032, 11.23]], "sites_fractional": [["La", 0.0521, 0.4038, 0.7551], ["O", 0.1616, 0.4695, 0.1893], ["O", 0.9977, 0.5969, 0.6933], ["Tm", 0.7102, 0.3521, 0.1906], ["Tm", 0.9341, 0.2706, 0.0278], ["Tm", 0.701, 0.8205, 0.1428], ["Tm", 0.4128, 0.1647, 0.3767], ["Tm", 0.2008, 0.6258, 0.2668], ["O", 0.8297, 0.6541, 0.5112], ["O", 0.8726, 0.3806, 0.6487], ["O", 0.3473, 0.5927, 0.1409], ["Tm", 0.7641, 0.8933, 0.7919], ["O", 0.6209, 0.7329, 0.3058], ["Tm", 0.2554, 0.9403, 0.827], ["O", 0.0524, 0.4335, 0.9647], ["Tm", 0.2932, 0.735, 0.5223], ["Tm", 0.3049, 0.639, 0.7913], ["O", 0.1054, 0.8004, 0.4517], ["Tm", 0.1588, 0.1786, 0.4982], ["Tm", 0.8817, 0.2138, 0.5506], ["O", 0.6399, 0.4834, 0.6304], ["O", 0.0288, 0.1005, 0.6262], ["Tm", 0.735, 0.0735, 0.0719], ["O", 0.7051, 0.2346, 0.5114], ["Tm", 0.9897, 0.9445, 0.5305], ["Tm", 0.6943, 0.1044, 0.3648], ["O", 0.7291, 0.2634, 0.0092], ["O", 0.3534, 0.0181, 0.2817], ["Tm", 0.7892, 0.6227, 0.3288], ["Tm", 0.4775, 0.0056, 0.6185], ["La", 0.7412, 0.2789, 0.7908], ["O", 0.9943, 0.2556, 0.4087], ["Tm", 0.5335, 0.7363, 0.706], ["O", 0.4449, 0.4868, 0.3768], ["Tm", 0.5083, 0.9501, 0.9302], ["Tm", 0.9092, 0.5594, 0.0197], ["O", 0.3227, 0.9443, 0.0072], ["Tm", 0.4819, 0.4534, 0.7186], ["O", 0.5473, 0.1084, 0.0172], ["O", 0.4431, 0.3338, 0.5752], ["Tm", 0.5948, 0.3845, 0.4652], ["O", 0.92, 0.0773, 0.006], ["O", 0.1788, 0.1259, 0.8635], ["O", 0.6993, 0.9152, 0.9699], ["O", 0.9447, 0.2563, 0.8403], ["Tm", 0.2024, 0.9077, 0.2992], ["Tm", 0.2341, 0.4687, 0.0159], ["O", 0.4494, 0.8385, 0.5486], ["O", 0.3314, 0.2982, 0.0127], ["O", 0.397, 0.8005, 0.8388], ["O", 0.7036, 0.7066, 0.7795], ["O", 0.1007, 0.0303, 0.4009], ["Tm", 0.6358, 0.6031, 0.9614], ["O", 0.8824, 0.4136, 0.1543], ["O", 0.3421, 0.7665, 0.3325], ["Tm", 0.4976, 0.8836, 0.3439], ["Tm", 0.3318, 0.7552, 0.046], ["O", 0.5427, 0.037, 0.4473], ["O", 0.9424, 0.7322, 0.9618], ["O", 0.9309, 0.8638, 0.6967], ["O", 0.5315, 0.7536, 0.0591], ["O", 0.0812, 0.913, 0.8882], ["O", 0.3279, 0.108, 0.5549], ["O", 0.7926, 0.5031, 0.8867], ["O", 0.3954, 0.6089, 0.6215], ["O", 0.4042, 0.0498, 0.7927], ["Tm", 0.0094, 0.879, 0.0675], ["O", 0.6286, 0.9759, 0.2295], ["Tm", 0.0267, 0.3875, 0.2738], ["La", 0.2371, 0.1282, 0.0802], ["O", 0.1854, 0.3249, 0.6158], ["Tm", 0.0396, 0.7513, 0.8011], ["O", 0.4935, 0.5933, 0.8429], ["Tm", 0.9714, 0.0951, 0.2688], ["O", 0.1974, 0.5793, 0.4607], ["O", 0.2875, 0.4503, 0.8092], ["O", 0.0596, 0.2325, 0.1614], ["Tm", 0.5167, 0.2892, 0.0096], ["O", 0.531, 0.307, 0.8263], ["O", 0.8016, 0.1797, 0.2215], ["Tm", 0.304, 0.4232, 0.4822], ["O", 0.1598, 0.777, 0.1622], ["O", 0.1069, 0.002, 0.1672], ["O", 0.8615, 0.9153, 0.1797], ["O", 0.5908, 0.9127, 0.7406], ["Tm", 0.0181, 0.6432, 0.5013], ["O", 0.2619, 0.2795, 0.3729], ["O", 0.801, 0.0836, 0.7581], ["La", 0.3197, 0.2356, 0.762], ["O", 0.8611, 0.0456, 0.4397], ["O", 0.9811, 0.5746, 0.3293], ["Tm", 0.7986, 0.5644, 0.6812], ["O", 0.5783, 0.4598, 0.0896], ["O", 0.5717, 0.2538, 0.3055], ["O", 0.6852, 0.481, 0.3278], ["Tm", 0.9887, 0.0744, 0.8204], ["O", 0.2051, 0.6558, 0.9453], ["O", 0.7618, 0.6388, 0.1208], ["Tm", 0.5122, 0.5828, 0.2363], ["O", 0.205, 0.78, 0.6981]]}, "run_times": ["r²SCAN and HSE06 on the channel's crystal in our DFT code (8 atoms): 91 s on 16 vCPUs (AMD EPYC).", "melt, quench and vibrations of the glass with PET-MAD, 6 runs (100 atoms): 745 to 1,384 s each on 4 vCPUs (AMD EPYC, Intel Xeon).", "r²SCAN relaxation of the glass in our DFT code, 6 runs (100 atoms): 175 to 673 s each on 16 vCPUs (AMD EPYC, Intel Xeon).", "levels of the glass in our DFT code, once with HSE06 and twice with dielectric-dependent PBE0, 6 runs (100 atoms): 272 to 358 s each on 16 vCPUs (AMD EPYC, Intel Xeon).", "melt and quench of the insulator on the channel with PET-MAD, 10 runs (235 atoms): 714 to 1,458 s each on 16 vCPUs (AMD EPYC, Intel Xeon).", "r²SCAN relaxation of the stack in our DFT code, 10 runs (235 atoms): 340 to 862 s each on 16 vCPUs (AMD EPYC, Intel Xeon)."]}